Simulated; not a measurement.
{"formula": "Sr3ScP3", "space_group": "P2_1/c", "property": "point defect", "of": {"defect": "interstitial H"}, "method": {"name": "DD-RSH-CAM supercell at one k-point, with the atoms held where r²SCAN+rVV10 left them after a search in PBEsol, and corrected for its size", "program": "VASP 6.6.1, with our DFT code for the band gap and the permittivities, and pydefect 0.10.1 for the correction", "known_error": "Hydrogen's levels were 0.13 eV from measured ones on average in eight semiconductors."}, "notes": ["Charges from +1 to −1 were calculated, in a supercell of 56 atoms whose images lie 11.6 Å apart. There, at one mean-value k-point, away from Γ, VASP relaxed eleven defect structures with PBEsol, and then, with r²SCAN+rVV10, the best at each charge that the defect held. A relaxation stops, often at its first step in the second functional, once it is predicted to gain under 4 meV more in the first or 8 meV in the second, and that gain is counted. One that runs out of steps may have up to 50 meV left. The size correction (after Kumagai and Oba) uses a static permittivity of 13.9 to 14.9 by axis.", "VASP then ran DD-RSH-CAM on four of the defect's structures and on the perfect cell, with the atoms held. Those are the states that were stable in r²SCAN or might become so, and the hybrid hasn't tested any other charge. The valence-band top is the perfect cell's highest level, moved by r²SCAN's step from its k-point to the true top, and the gap of 2.7 eV is DD-RSH-CAM's by our DFT code. DD-RSH-CAM's share of exact exchange falls from 100% at short range to 15% at long range, which is the inverse of the crystal's electronic permittivity, and is half way between at 0.4 Å.", "Only its likeliest places were calculated, so a lower one may have been missed. Only the nearest neighbours are listed, so longer bonds may be left out.", "The remaining notes are on the crystal's structure and ground state.", "The gap in r²SCAN+rVV10 is typically 20 to 30% too narrow, by our tests."], "caution": "The crystal's structure or ground state is in some doubt; see the notes after the results.", "values": {"host_band_gap_eV": 2.68, "stable_charges": [1, -1], "transition_levels": [{"charges": "+1/-1", "above_valence_band_eV": 1.55, "below_conduction_band_eV": 1.13}]}, "structure": {"cell": {"a": 8.717, "b": 7.664, "c": 12.157, "beta": 96.72}, "sites": [["Sr", "4e", 0.0901, 0.1666, 0.1269], ["Sr", "4e", 0.3125, 0.7356, 0.79], ["Sr", "4e", 0.4008, 0.2336, 0.9201], ["Sc", "4e", 0.1716, 0.5882, 0.0486], ["P", "4e", 0.0842, 0.0584, 0.3644], ["P", "4e", 0.2584, 0.6068, 0.5131], ["P", "4e", 0.3805, 0.0766, 0.6636]], "relaxed_in": "r²SCAN+rVV10", "starting_structure": "a calculated one from the Alexandria database"}, "ground_state": {"method": "r²SCAN+rVV10", "program": "our DFT code", "energy_above_hull_meV_per_atom": 33, "magnetic_order": "none"}, "notes_on_the_results": {"notes": ["As the Fermi level rises through the gap, the defect's charge goes from +1 to −1. (+1/−1) lies 1.55 eV above the valence-band top and 1.13 eV below the conduction-band bottom. It takes more than one electron at once (negative U), and there the charge 0 lies 0.68 eV higher.", "Counting from the valence-band top, the study from r²SCAN+rVV10's energies, in HSE06's gap of 2.3 eV, has (+1/−1) at 1.32 eV. That puts (+1/−1) 1.02 eV below HSE06's conduction-band bottom.", "At a charge of +1, it has 1 P at 1.45 Å. At a charge of −1, it has 1 Sc at 1.96 Å and 3 Sr at 2.36 to 2.59 Å.", "The remaining notes are on the crystal's structure and ground state.", "The crystal lies 33 meV per atom above another structure of this formula, one built by analogy with a form of Sr₃InP₃, in space group Pnma."]}, "run_times": {"this_property": ["Our DFT code, r²SCAN DFPT permittivity and Born charges with their ground state (28 atoms, 18 k-points, further k-points of its own for the field's response): 67 s on 16 vCPUs (Intel Xeon).", "Our DFT code, RPA@r²SCAN dielectric matrix at one q-point with its ground state (28 atoms, 1 k-point, 3,365 empty bands, 100 eV screening cutoff): 3.1 min on 16 vCPUs (Intel Xeon).", "Our DFT code, DD-RSH-CAM single point (28 atoms, 12 k-points): 2.4 min on 32 vCPUs (Intel Xeon).", "Our DFT code, DD-RSH-CAM's screened stand-in single point with band energies (28 atoms, 12 k-points, bands at 3 k-points): 5.0 min on 32 vCPUs (Intel Xeon).", "Our DFT code, r²SCAN single point (28 atoms, 18 k-points): 25 s on 4 vCPUs (Intel Xeon).", "Our DFT code, r²SCAN single point (28 atoms, 48 k-points): 15 s on 16 vCPUs (AMD EPYC).", "Our DFT code, r²SCAN single point with band energies, 4 runs (28 atoms): from 14 s (18 k-points, bands at 24 k-points) to 28 s (18 k-points, bands at 58 k-points) on 16 vCPUs, summing to 77 s.", "Our DFT code, HSE06 single point with band energies (28 atoms, 12 k-points, bands at 3 k-points): 4.4 min on 32 vCPUs (Intel Xeon).", "Our DFT code, r²SCAN DFPT Γ-point phonons, permittivity and Born charges with their ground state (28 atoms, 18 k-points, further k-points of its own for the field's response): 5.0 min on 16 vCPUs (Intel Xeon).", "pydefect, finite-size charge corrections, 19 runs: 1 to 3 s each on 4 vCPUs, summing to 42 s.", "Its runs, timed or not, include those on the perfect crystal, and the semilocal search for the defect's structures."]}}